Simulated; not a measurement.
{"formula": "BeGeAsP", "space_group": "I2_12_12_1", "property": "effective masses", "method": {"name": "r²SCAN without spin–orbit coupling or phonons, as the bare bands' conductivity masses, averaged over each edge's carriers at 300 K", "program": "The DFT code and BoltzTraP2 26.3.1", "known_error": "In our tests against HSE06 with spin–orbit coupling, r²SCAN's mean masses were 8% off for the electrons of 12 semiconductors and 13% off for the holes of nine, which were mostly too light."}, "notes": ["A carrier's mass is the harmonic mean over directions.", "The distance to the next band is the least at one k-point, among the states within 0.1 eV of the edge.", "Coordinates of k are in the reciprocal axes of the conventional cell."], "values": {"electron_mass_mₑ": 0.41, "electron_masses_by_direction_mₑ": {"along b": 0.32, "along a": 0.34, "along c": 0.76}, "electron_density_of_states_mass_mₑ": 0.59, "effective_density_of_conduction_states_at_300_K_per_cm3": 1.1e+19, "conduction_bottom_at": "near k = (0, 0, 0.89)", "distance_to_the_next_conduction_band_eV": 0.01, "hole_mass_mₑ": 0.34, "hole_masses_by_direction_mₑ": {"along a": 0.33, "along b": 0.33, "along c": 0.37}, "hole_density_of_states_mass_mₑ": 0.57, "effective_density_of_valence_states_at_300_K_per_cm3": 1.1e+19, "valence_top_at": "Γ", "distance_to_the_next_valence_band_eV": 0.01}, "structure": {"cell": {"a": 5.284, "b": 5.296, "c": 10.629}, "sites": [["Be", "4c", 0, 0.25, 0.1184], ["Ge", "4c", 0, 0.25, 0.6221], ["As", "4a", 0.2182, 0, 0.25], ["P", "4b", 0.25, 0.4777, 0]], "relaxed_in": "r²SCAN", "starting_structure": "a calculated one from the Open Quantum Materials Database"}, "ground_state": {"method": "r²SCAN", "program": "dft", "energy_above_hull_meV_per_atom": 8, "magnetic_order": "none"}, "notes_on_the_results": {"notes": ["The remaining notes are on the crystal's structure and ground state.", "At its size, the gap in r²SCAN is typically 20 to 40% too narrow, by our tests, and can be under half the real one."]}, "run_times": {"this_property": ["r²SCAN single point with band energies (8 atoms, 144 k-points, bands at 66 k-points): 16 s on 4 vCPUs (Intel Xeon).", "r²SCAN single point with band energies, 5 runs (8 atoms, 144 k-points): from 8 s (bands at 245 k-points) to 17 s (bands at 235 k-points) on 16 vCPUs, summing to 59 s.", "BoltzTraP2, band interpolation and Boltzmann transport (8 atoms, 6 bands, 766 irreducible k-points): 38 s on 4 vCPUs (AMD EPYC).", "Together these used 19 vCPU-minutes."]}}